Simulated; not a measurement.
{"formula": "Ag2GaAlS4", "space_group": "I-4", "property": "point defect", "of": {"defect": "Ga on Al's site"}, "method": {"name": "HSE06 supercell at one k-point, with the atoms held where r²SCAN left them after a search in PBEsol, and corrected for its size", "program": "VASP 6.6.1, with our DFT code for the band gap and the permittivities, and pydefect 0.10.1 for the correction", "known_error": "This sort of defect wasn't checked systematically, but donors' levels deeper than 0.1 eV were 0.3 eV from measured ones on average, and anion vacancies' 0.5 eV."}, "notes": ["Charges from +2 to −2 were calculated, in a supercell of 48 atoms whose images lie 10.5 Å apart. There, at one mean-value k-point, away from Γ, VASP relaxed 15 defect structures with PBEsol, and then, with r²SCAN, the best at each charge that the defect held. A relaxation stops, often at its first step in the second functional, once it is predicted to gain under 4 meV more in the first or 8 meV in the second, and that gain is counted. One that runs out of steps may have up to 50 meV left. The size correction (after Kumagai and Oba) uses a static permittivity of 8.2 to 8.3 by axis.", "VASP then ran HSE06 on one of the defect's structures and on the perfect cell, with the atoms held. Those are the states that were stable in r²SCAN or might become so, and the hybrid hasn't tested any other charge. The valence-band top is the perfect cell's highest level, moved by r²SCAN's step from its k-point to the true top, and the gap of 2.7 eV is HSE06's by our DFT code.", "An electron that might trap itself beside it wasn't sought. Only the nearest neighbours are listed, so longer bonds may be left out.", "The remaining notes are on the crystal's structure and ground state.", "r²SCAN puts Cu's and Ag's filled d levels too high, so such a compound's gap is typically 0.6 to 1.1 eV too narrow, and can close."], "caution": "Some of these results are doubtful; see the notes after them.", "values": {"host_band_gap_eV": 2.71, "stable_charges": [0], "transition_levels": []}, "structure": {"cell": {"a": 5.745, "c": 10.36}, "sites": [["Ag", "2a", 0, 0, 0], ["Ag", "2c", 0, 0.5, 0.25], ["Ga", "2b", 0, 0, 0.5], ["Al", "2d", 0, 0.5, 0.75], ["S", "8g", 0.2078, 0.2514, 0.6262]], "relaxed_in": "r²SCAN", "starting_structure": "a calculated one from the Open Quantum Materials Database"}, "ground_state": {"method": "r²SCAN", "program": "our DFT code", "energy_above_hull_meV_per_atom": 1, "magnetic_order": "none"}, "notes_on_the_results": {"notes": ["The defect is neutral at every Fermi level, with no level found in the gap. No positive state was found to be stable in the gap. No negative state was found to be stable in the gap.", "Counting from the valence-band top, the study from r²SCAN's energies, in the same gap, has no level in the gap.", "At a charge of 0, it has 4 S at 2.29 Å, where Al had 4 S at 2.26 Å.", "HSE06 often makes so wide a gap too narrow, by a few tenths of an eV or, in the widest, by over 2 eV, so levels may lie further from one edge or both than is given, and one just inside the true gap may be missed."]}, "run_times": {"this_property": ["Our DFT code, r²SCAN single point (8 atoms, 4×4×4 k-mesh): 5 s on 4 vCPUs (Intel Xeon 6975P-C).", "Our DFT code, HSE06 single point with band energies (8 atoms, 4×4×4 k-mesh, bands at 2 k-points): 46 s on 16 vCPUs (AMD EPYC).", "Our DFT code, r²SCAN single point with band energies (8 atoms, 5×5×5 k-mesh, bands at 4 k-points): 10 s on 4 vCPUs (AMD EPYC).", "Our DFT code, r²SCAN DFPT Γ-point phonons, permittivity and Born charges with their ground state (8 atoms, 5×5×5 k-mesh, further k-points of its own for the field's response): 37 s on 16 vCPUs (AMD EPYC).", "pydefect, finite-size charge corrections, 16 runs: 2 s each on 4 vCPUs, summing to 32 s.", "Its runs, timed or not, include those on the perfect crystal, and the semilocal search for the defect's structures."]}}